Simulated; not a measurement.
{"material": "amorphous SiO₂/largely crystalline HfO₂ with an oxide layer of 75% Ba and 25% Nb", "family": "dipole layers between amorphous silica and largely crystalline hafnia", "design": {"dopant": "Nb", "codopant": "Ba", "share": 75}, "added_cations_1e14_per_cm2": {"Ba": 5.44, "Nb": 1.81}, "method": "Learned potentials made this structure. NEP89 quenched the two films, and PET-MAD relaxed them, and then, with every mass set to 25 u, melted the middle of the stack at 5000 K, held it at 3200 K for 4.5 ps, cooled it to 1400 K in 9 ps and then to 100 K, and relaxed it. r²SCAN at 500 eV (PAW, Γ point, dipole correction) then relaxed it for up to 12 steps, towards 0.12 eV/Å. Atoms tagged 0 stayed where the potentials put them, and those tagged 2 moved as one body. The undoped stacks' and crystalline oxides' values were calculated beforehand in the DFT code, with the same PAW files. A threshold shift is the vacuum step of a blank, which is the same stack with a layer of HfO₂, less this stack's.", "check_against_measurements": "This method missed its check: for six elements, differences between mean shifts were 0.32 V off, where 0.25 was allowed and predicting no change gives 0.44. That supports a large change's direction, and not its size. The other quantities are unchecked. No measured shift was compared for Ba. No measured shift was compared for Nb.", "limits": "There is no silicon channel, gate metal or fixed charge, and the layer was put at the interface by hand. The potentials have no explicit long-range electrostatics. PET-MAD's energies favour large dipoles more than r²SCAN's do, so it probably exaggerates differences between layers. The slab's free faces can set its gap. The melt's height is fixed by an assumed volume for each oxide, which the added thickness mostly repeats.", "note": "This is one small glass. Its step scatters from glass to glass by 0.6 to 1.2 V, depending on the layer, so only the mean of many is a prediction. A state's shares are as the DFT code divides it among the atoms, and another division would give other shares.", "zero_of_the_shifts": "The blank only adds HfO₂ to HfO₂, which should shift nothing, yet its vacuum step lies 0.26 ± 0.05 V from that of the stack with no layer, for an unknown cause. So the zero of these shifts is unsure by about that much, and those from the blank were mostly more negative than the measured ones.", "threshold_shift_of_all_cells_V": {"mean": -1.18, "standard_error": 0.075, "cells": 127, "mean_from_the_stack_with_no_layer": -0.92}, "r2SCAN": {"vacuum_step_hafnia_less_silica_eV": -0.744, "slab_gap_eV": 3.879, "highest_filled_state_shares": {"Si": 0.0, "O": 0.95, "Hf": 0.05, "Ba": 0.0, "Nb": 0.0}, "lowest_empty_state_shares": {"Si": 0.0, "O": 0.33, "Hf": 0.11, "Ba": 0.01, "Nb": 0.55}, "threshold_shift_V": -0.652, "largest_force_left_eV_per_angstrom": 0.082, "dopants": {"Ba": {"effective_coordination_number": 5.68, "oxygen_bond_angstrom": 2.713, "share_of_its_oxygens_on_Si": 0.46, "share_of_its_oxygens_on_Hf": 0.46}, "Nb": {"effective_coordination_number": 4.52, "oxygen_bond_angstrom": 1.931, "share_of_its_oxygens_on_Si": 0.2, "share_of_its_oxygens_on_Hf": 0.6}}, "Si_O_Si_bridges": 44, "oxygens_on_one_Si": 8, "O_O_bonds": 0}, "structure_from_the_learned_potentials": {"cell_angstrom": [10.5, 10.5, 29.0], "elements": "Si O O Si O O O O O O O O O O Si O O O O Si O Si O Si O O O Si O O Si O Si Si O O O O O Si O O Si Si Si Si Si O O O O O O Si Si O O O Si Si Si Si O O O O O O Si Si O O O O Hf O O Hf Hf O O Hf O O O O O Hf Hf O O Hf Hf O O Hf O O O O O Hf O O O Hf Hf Hf O O Hf O O O Hf O O O O O O O O Hf O Hf Hf Hf Hf O O O O O O O O Hf Hf Hf Hf O O O O O O O Ba Ba Ba O Nb O Ba Ba O O O Nb O Ba O", "tags": "1001111100110100100000001010110110011001000101000001100100111100111110012212212222211111122211212111212122211212122211221122112121112212122211111111111111111111111", "positions_angstrom": [[6.086, 5.925, 9.432], [6.033, 1.217, 6.038], [3.886, 8.082, 8.354], [1.175, 5.021, 10.664], [1.362, 0.957, 11.61], [10.193, 0.358, 14.997], [10.118, 0.356, 9.685], [6.977, 4.811, 10.17], [4.447, 2.524, 7.764], [1.002, 2.716, 5.001], [2.725, 5.459, 10.412], [7.2, 2.43, 11.186], [8.086, 0.843, 7.723], [1.366, 7.906, 9.405], [3.244, 1.565, 8.294], [6.092, 9.52, 7.57], [10.363, 5.027, 13.994], [9.304, 9.105, 7.772], [6.905, 5.936, 5.766], [1.547, 9.244, 5.604], [5.449, 5.414, 8.017], [9.769, 4.477, 8.233], [0.288, 3.91, 7.133], [2.596, 6.413, 5.728], [7.694, 0.859, 14.14], [10.462, 9.365, 5.325], [7.888, 9.727, 9.871], [6.982, 0.121, 6.74], [3.833, 5.83, 12.912], [0.273, 5.117, 9.344], [2.14, 1.703, 5.616], [9.756, 2.522, 13.722], [3.658, 6.358, 11.424], [4.805, 9.402, 8.541], [7.857, 9.764, 5.672], [8.899, 3.417, 9.145], [0.668, 6.393, 11.508], [8.753, 5.523, 7.543], [1.642, 5.239, 5.13], [2.343, 2.236, 11.303], [5.622, 3.816, 5.865], [9.032, 7.354, 5.709], [8.516, 5.862, 5.979], [9.252, 0.972, 13.801], [4.952, 2.414, 6.214], [0.089, 0.073, 11.228], [9.152, 8.893, 6.137], [4.192, 6.049, 5.708], [2.104, 0.169, 5.064], [2.278, 7.878, 5.022], [9.487, 4.816, 5.118], [2.812, 2.001, 9.756], [0.439, 8.991, 11.534], [5.515, 5.344, 6.381], [2.284, 7.912, 8.105], [5.385, 9.357, 10.054], [2.138, 6.531, 7.282], [2.01, 1.713, 7.252], [8.883, 10.319, 8.756], [1.372, 7.795, 10.998], [9.299, 4.052, 13.343], [8.039, 3.616, 10.541], [3.814, 0.082, 8.132], [1.738, 9.137, 7.208], [9.061, 4.242, 11.709], [9.421, 0.288, 12.327], [5.028, 6.356, 10.586], [1.324, 3.552, 11.336], [6.85, 8.557, 10.313], [0.465, 4.179, 5.543], [3.65, 2.209, 5.266], [2.903, 7.834, 11.53], [7.111, 10.174, 23.933], [1.863, 3.163, 23.95], [7.306, 8.708, 19.933], [1.864, 10.168, 23.938], [4.307, 6.66, 23.999], [1.854, 8.471, 19.565], [5.736, 3.163, 22.459], [9.551, 3.167, 23.996], [7.111, 3.17, 23.926], [0.491, 10.168, 22.466], [9.552, 6.67, 23.99], [8.124, 0.117, 19.422], [0.816, 5.249, 18.06], [6.228, 8.376, 18.315], [5.785, 10.124, 20.417], [4.362, 3.363, 17.489], [7.064, 4.703, 19.873], [1.863, 6.67, 23.949], [4.307, 3.158, 23.994], [0.493, 3.169, 22.475], [1.778, 4.974, 19.778], [8.694, 3.895, 16.487], [9.876, 4.918, 22.181], [3.766, 10.156, 17.288], [1.899, 8.416, 21.987], [0.535, 10.311, 20.32], [3.058, 3.431, 19.211], [0.596, 8.318, 17.952], [7.148, 8.417, 21.982], [9.714, 6.517, 18.454], [9.874, 8.419, 22.175], [8.015, 6.393, 17.232], [1.902, 4.92, 21.994], [8.406, 8.418, 23.564], [3.155, 1.41, 23.572], [6.459, 1.405, 19.8], [5.576, 4.829, 18.426], [7.149, 4.926, 21.977], [2.071, 1.607, 19.308], [4.306, 10.16, 23.997], [8.895, 5.189, 19.591], [9.552, 10.168, 23.989], [8.402, 1.418, 23.56], [7.146, 1.419, 21.975], [0.719, 6.763, 20.276], [6.193, 6.662, 20.253], [9.875, 1.421, 22.176], [4.62, 1.411, 22.175], [8.984, 7.979, 19.518], [5.525, 1.543, 18.049], [4.625, 4.914, 22.184], [3.155, 8.41, 23.572], [5.776, 3.176, 20.438], [4.871, 6.811, 18.562], [8.403, 4.918, 23.564], [9.667, 1.408, 19.846], [5.737, 10.164, 22.464], [0.615, 2.994, 20.337], [7.218, 6.792, 14.874], [2.095, 9.806, 16.247], [1.899, 1.423, 21.987], [4.623, 8.412, 22.181], [3.2, 6.372, 19.656], [7.113, 6.669, 23.943], [3.189, 4.292, 16.287], [0.494, 6.669, 22.472], [5.742, 6.664, 22.469], [3.158, 4.911, 23.577], [6.783, 8.12, 16.339], [5.377, 9.651, 16.112], [0.386, 7.942, 15.053], [3.397, 8.27, 18.096], [3.025, 1.637, 17.414], [6.95, 7.304, 9.277], [5.215, 6.75, 16.579], [7.022, 8.361, 11.866], [7.666, 1.336, 16.589], [0.809, 3.273, 16.075], [5.394, 3.899, 13.03], [7.81, 4.393, 13.983], [0.175, 9.274, 16.196], [0.318, 1.481, 18.235], [9.054, 7.292, 13.141], [6.08, 0.416, 12.225], [2.955, 10.318, 19.309], [8.681, 9.126, 16.455], [5.951, 3.762, 15.976], [7.392, 5.0, 15.887], [8.089, 2.668, 19.444], [2.908, 6.662, 15.268], [3.608, 2.255, 12.262]]}, "structure_after_r2SCAN": {"cell_angstrom": [10.5, 10.5, 29.0], "elements": "Si O O Si O O O O O O O O O O Si O O O O Si O Si O Si O O O Si O O Si O Si Si O O O O O Si O O Si Si Si Si Si O O O O O O Si Si O O O Si Si Si Si O O O O O O Si Si O O O O Hf O O Hf Hf O O Hf O O O O O Hf Hf O O Hf Hf O O Hf O O O O O Hf O O O Hf Hf Hf O O Hf O O O Hf O O O O O O O O Hf O Hf Hf Hf Hf O O O O O O O O Hf Hf Hf Hf O O O O O O O Ba Ba Ba O Nb O Ba Ba O O O Nb O Ba O", "tags": "1001111100110100100000001010110110011001000101000001100100111100111110012212212222211111122211212111212122211212122211221122112121112212122211111111111111111111111", "positions_angstrom": [[6.073, 5.941, 9.429], [6.033, 1.217, 6.038], [3.886, 8.082, 8.354], [1.152, 5.063, 10.645], [1.294, 1.008, 11.624], [9.875, 0.466, 14.976], [10.103, 0.372, 9.679], [6.985, 4.831, 10.122], [4.447, 2.524, 7.764], [1.002, 2.716, 5.001], [2.682, 5.518, 10.314], [7.143, 2.432, 11.096], [8.086, 0.843, 7.723], [1.338, 7.933, 9.384], [3.244, 1.565, 8.294], [6.092, 9.52, 7.57], [10.296, 5.066, 13.905], [9.304, 9.105, 7.772], [6.905, 5.936, 5.766], [1.547, 9.244, 5.604], [5.449, 5.414, 8.017], [9.769, 4.477, 8.233], [0.288, 3.91, 7.133], [2.596, 6.413, 5.728], [7.464, 1.03, 13.972], [10.462, 9.365, 5.325], [7.886, 9.718, 9.87], [6.982, 0.121, 6.74], [3.682, 5.811, 12.844], [0.236, 5.152, 9.339], [2.14, 1.703, 5.616], [9.619, 2.574, 13.607], [3.599, 6.378, 11.37], [4.805, 9.402, 8.541], [7.857, 9.764, 5.672], [8.893, 3.394, 9.094], [0.657, 6.427, 11.498], [8.753, 5.523, 7.543], [1.642, 5.239, 5.13], [2.298, 2.253, 11.286], [5.622, 3.816, 5.865], [9.032, 7.354, 5.709], [8.516, 5.862, 5.979], [9.037, 1.059, 13.706], [4.952, 2.414, 6.214], [0.034, 0.104, 11.237], [9.152, 8.893, 6.137], [4.192, 6.049, 5.708], [2.104, 0.169, 5.064], [2.278, 7.878, 5.022], [9.487, 4.816, 5.118], [2.783, 1.991, 9.747], [0.418, 9.03, 11.525], [5.515, 5.344, 6.381], [2.284, 7.912, 8.105], [5.357, 9.397, 10.053], [2.138, 6.531, 7.282], [2.01, 1.713, 7.252], [8.876, 10.319, 8.758], [1.338, 7.834, 10.979], [9.213, 4.112, 13.248], [8.014, 3.602, 10.477], [3.814, 0.082, 8.132], [1.738, 9.137, 7.208], [9.043, 4.258, 11.609], [9.332, 0.299, 12.294], [5.014, 6.308, 10.605], [1.331, 3.599, 11.314], [6.813, 8.601, 10.332], [0.465, 4.179, 5.543], [3.65, 2.209, 5.266], [2.889, 7.876, 11.471], [6.632, 10.306, 23.748], [1.384, 3.295, 23.765], [6.867, 8.825, 19.749], [1.384, 10.3, 23.753], [3.827, 6.792, 23.814], [1.586, 8.398, 19.358], [5.256, 3.296, 22.274], [9.071, 3.299, 23.811], [6.631, 3.303, 23.741], [0.011, 10.301, 22.282], [9.073, 6.802, 23.805], [7.657, 0.258, 19.258], [0.392, 5.322, 17.901], [5.858, 8.456, 18.099], [5.317, 10.231, 20.224], [3.964, 3.403, 17.407], [6.612, 4.808, 19.701], [1.384, 6.802, 23.764], [3.827, 3.29, 23.809], [0.013, 3.302, 22.29], [1.322, 5.023, 19.609], [8.436, 3.924, 16.319], [9.396, 5.05, 21.996], [3.428, 10.274, 17.144], [1.42, 8.548, 21.802], [0.044, 10.596, 20.171], [2.601, 3.504, 19.08], [0.273, 8.343, 17.794], [6.668, 8.55, 21.797], [9.3, 6.612, 18.345], [9.395, 8.552, 21.99], [7.593, 6.41, 17.113], [1.423, 5.053, 21.809], [7.926, 8.551, 23.379], [2.676, 1.543, 23.387], [5.989, 1.516, 19.63], [5.096, 4.931, 18.277], [6.67, 5.058, 21.792], [1.583, 1.622, 19.204], [3.827, 10.293, 23.812], [8.447, 5.318, 19.483], [9.073, 10.301, 23.804], [7.923, 1.55, 23.376], [6.667, 1.551, 21.79], [0.255, 6.829, 20.099], [5.728, 6.798, 20.07], [9.395, 1.554, 21.992], [4.14, 1.544, 21.99], [8.553, 8.14, 19.297], [5.083, 1.551, 17.844], [4.145, 5.047, 21.999], [2.676, 8.542, 23.387], [5.282, 3.284, 20.246], [4.477, 6.914, 18.337], [7.923, 5.05, 23.379], [9.19, 1.577, 19.676], [5.257, 10.296, 22.279], [0.146, 3.15, 20.159], [6.933, 6.815, 14.712], [1.733, 9.941, 16.131], [1.42, 1.555, 21.802], [4.144, 8.544, 21.996], [2.711, 6.553, 19.441], [6.633, 6.802, 23.758], [2.861, 4.307, 16.158], [0.014, 6.801, 22.287], [5.262, 6.797, 22.284], [2.679, 5.044, 23.392], [6.409, 8.175, 16.13], [5.043, 9.757, 15.915], [0.132, 8.035, 14.893], [3.074, 8.373, 17.859], [2.591, 1.705, 17.338], [6.896, 7.342, 9.295], [4.832, 6.843, 16.369], [6.909, 8.42, 11.886], [7.336, 1.376, 16.463], [0.516, 3.223, 15.994], [5.372, 3.982, 12.841], [7.72, 4.505, 13.826], [-0.136, 9.326, 16.074], [-0.152, 1.599, 18.071], [8.886, 7.298, 13.093], [5.789, 0.47, 12.2], [2.484, 10.332, 19.163], [8.355, 9.12, 16.257], [5.694, 3.815, 15.848], [7.135, 5.036, 15.74], [7.573, 2.828, 19.234], [2.508, 6.59, 15.062], [3.581, 2.248, 12.22]]}, "run_times": ["melt and quench of 2 cells with the learned potential PET-MAD, 64 runs (163 atoms): 2,901 to 10,385 s each on 4 vCPUs (AMD EPYC, Intel Xeon).", "r²SCAN relaxation, 127 runs (163 atoms): 127 to 1,508 s each on 16 vCPUs (AMD EPYC, Intel Xeon).", "HSE06 single point, 4 runs (163 atoms): 476 to 915 s each on 16 vCPUs (AMD EPYC, Intel Xeon)."]}